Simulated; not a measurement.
{"formula": "IrPtGa2", "space_group": "P4/mmm", "property": "optical response and colour of a metal", "method": {"name": "r²SCAN", "program": "dft", "known_error": "In our tests on 21 metals, its reflectance near 633 nm missed the measured one by 4 percentage points in the median, but by 19 to 28 in copper, TiN and AuAl₂, and in an earlier test by 38 in VN."}, "notes": ["The spectrum is that of independent particles, without local fields or spin–orbit coupling. The free electrons' damping isn't calculated, but taken as 0.1 eV. The transitions between bands are smeared by 0.1 eV, and their lifetimes, which would smooth peaks and dips, are left out.", "A reflectance is a flat surface's at normal incidence, and the colour is that of its mirror reflection in daylight. They and ε are means over polarisations. The film is free-standing and has that mean ε, and the sunlight is AM1.5G. The sphere is far smaller than the wavelength, and a value for a range is a mean over photon energy.", "The lowest plasmon is taken as the first energy at which ε₁ rises through zero with an ε₂ under 2, or under 5 if that zero is sharp. The strongest peak of energy loss can lie far higher. Over 8 eV ε₁ often grazes zero, so the plasmon can be many eV wide, and another zero could have counted. Its energy hasn't been tested against measurement."], "structure": {"cell": {"a": 4.036, "c": 3.515}, "sites": [["Ir", "1a", 0, 0, 0], ["Pt", "1c", 0.5, 0.5, 0], ["Ga", "2e", 0, 0.5, 0.5]], "relaxed_in": "r²SCAN", "starting_structure": "a calculated one from the Alexandria database"}, "values": {"unscreened_plasma_energy_of_free_electrons_eV": 7.0, "least_unscreened_plasma_energy_over_polarisations_eV": 5.66, "polarisation_of_plasmon_and_onset": "along c", "lowest_plasmon_eV": 18.87, "interband_onset_eV": null, "reflectance_percent": {"450 nm": 48, "550 nm": 45, "633 nm": 52, "650 nm": 54}, "permittivity_at_633_nm": {"ε1": -0.96, "ε2": 12}, "interband_ε2": {"0.5 eV": 26, "0.75 eV": 21, "1 eV": 14, "1.25 eV": 14, "1.5 eV": 13, "2 eV": 11, "3 eV": 14, "5 eV": 7.5}, "plasmonic_quality_−ε1/ε2_at_633_nm": 0.08, "colour_CIELAB": {"L*": 74, "a*": 5, "b*": 0, "C*": 5}, "sunlight_absorbed_by_an_opaque_piece_percent": 39, "daylight_through_a_10_nm_film_percent": 34, "width_of_hyperbolic_range_eV": 0.0, "absorption_of_a_small_sphere_in_water_um2_per_um3": {"400 to 700 nm": 16, "700 to 1350 nm": 6.1}, "mean_interband_ε2_from_800_to_2500_nm": 17}, "ground_state": {"method": "r²SCAN", "program": "dft", "energy_above_hull_meV_per_atom": 103, "magnetic_order": "none"}, "notes_on_the_results": {"notes": ["The free electrons' plasma energy is 7.00 eV (5.7 across c and 9.1 along c). The plasmon is given for light polarised along c, where the crystal conducts best. That polarisation's ε₁ first rises through zero at 2.59 eV, but with an ε₂ of 13 that is too damped to count as a plasmon. The lowest zero that is sharp, or has little loss, is the plasmon at 18.87 eV.", "Up to 8 eV, the mean ε₂ of the transitions between bands has local peaks of 27 at 0.6 eV, 15 at 2.7 eV and 12 at 7.2 eV. For light polarised along c, the ε₂ of the transitions between bands is already over 1 at 0.3 eV, the lowest energy that is looked at, so no onset is given. A clear window, in which it stays under 1 just above the plasmon, is looked for only where the plasmon lies under 5 eV.", "At 633 nm, by axis, ε is 3.4 + 14i across c and −9.7 + 8.1i along c. Depending on the polarisation, it reflects 44% across c and 70% along c, a contrast of 26 points.", "Between 0.5 and 5 eV, a small sphere of it in water absorbs with its most prominent peak at 4.76 eV, where its cross-section for each volume is 50 μm² per μm³ and ε is 0.13 + 6.8i for the polarisation that absorbs most. The sphere's plasmon needs ε₁ near −3.5 and a small ε₂.", "From 2.65 eV to 4.72 eV, ε₁ is negative for one polarisation and positive for another, and that is the widest of several such stretches. But to count as hyperbolic it has to be larger in size than ε₂ in both, and no such range is 0.05 eV wide. Within that stretch it comes nearest at 4.12 eV, where ε is 2.0 + 9.9i across c and −1.8 + 8.9i along c."]}, "run_times": {"this_property": ["r²SCAN single point with independent-particle optics (4 atoms, 972 k-points, 61 bands, k·p interpolation between the k-points): 31 s on 4 vCPUs (AMD EPYC)."]}}